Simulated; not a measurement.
{"formula": "Y2NiTiO6", "space_group": "P2_1/c", "property": "band gap", "method": {"name": "HSE06, without phonons or spin–orbit coupling", "program": "dft", "known_error": "In our tests on 44 magnetic insulators of 3d metals, HSE06 missed the measured gap, mostly an edge of absorption, by 0.7 eV on average, and was usually too wide."}, "notes": ["Whether the gap is direct is judged in the zone of the magnetic cell, which is twice as large as the crystal's primitive cell and folds its bands.", "Excitations within a partly filled d shell can absorb light far below this gap.", "The remaining notes are on the crystal's structure and ground state.", "r²SCAN+U can choose the wrong magnetic order, or give one to a crystal that really has none."], "values": {"band_gap_eV": 4.43, "gap_type": "direct", "least_direct_gap_eV": 4.43, "sizes_of_the_largest_moments_within_atomic_spheres_μB": {"Ni": 1.7}}, "structure": {"cell": {"a": 5.277, "b": 5.607, "c": 9.194, "beta": 124.26}, "sites": [["Y", "4e", 0.2286, 0.0702, 0.7481], ["Ni", "2a", 0, 0, 0], ["Ti", "2d", 0.5, 0, 0.5], ["O", "4e", 0.1441, 0.1868, 0.4451], ["O", "4e", 0.256, 0.7047, 0.4388], ["O", "4e", 0.3707, 0.0422, 0.2562]], "relaxed_in": "r²SCAN+U (U = 2.4 eV on Ni and 1.4 eV on Ti)", "starting_structure": "a calculated one from the Alexandria database"}, "ground_state": {"method": "r²SCAN+U", "program": "dft", "energy_above_hull_meV_per_atom": 0, "band_gap_eV": 3.38, "magnetic_order": "antiferromagnetic"}, "run_times": {"this_property": ["HSE06 single point with band energies (40 atoms, 12 k-points, bands at 7 k-points, spin-polarised): 3.3 min on 16 vCPUs (Intel Xeon)."]}}